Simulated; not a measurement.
{"formula": "Mo3PdN", "space_group": "Pm-3m", "property": "electric field gradients and quadrupole couplings", "method": {"name": "r²SCAN", "program": "dft", "known_error": "In our tests on 74 crystals, 83 quadrupole couplings of various elements lay typically 10% from the measured ones, and within 25% four times in five, though small ones can be far off."}, "notes": ["The gradients are for atoms at rest. Vzz is the tensor's principal value of largest size. A coupling is the size of eQVzz/h, for the isotope's tabulated quadrupole moment Q (Stone, IAEA, INDC(NDS)-0833, 2021)."], "values": {"sites": {"Mo": {"Vzz_1e21_V_per_m2": -11.2, "asymmetry": 0.0, "Vzz_axis": "along ⟨100⟩ (towards a neighbouring N)", "isotope": "95Mo", "quadrupole_coupling_size_MHz": 5.96, "highest_NQR_line_MHz": 1.79}, "Pd": {"Vzz_1e21_V_per_m2": 0.0}, "N": {"Vzz_1e21_V_per_m2": 0.0}}}, "structure": {"cell": {"a": 4.082}, "sites": [["Mo", "3c", 0, 0.5, 0.5], ["Pd", "1a", 0, 0, 0], ["N", "1b", 0.5, 0.5, 0.5]], "relaxed_in": "r²SCAN", "starting_structure": "a calculated one from the Open Quantum Materials Database"}, "ground_state": {"method": "r²SCAN", "program": "dft", "energy_above_hull_meV_per_atom": 113, "magnetic_order": "none"}, "notes_on_the_results": {"notes": ["Among the atoms of Mo, Vzz lies along 3 different directions.", "By Löwdin's projections, Mo's d orbitals hold 5.14 electrons, and dxy + dx²−y² − (dxz + dyz)/2 − dz² is +0.23, with z along the axis of Vzz. These counts move charge from anions to cations, so they compare only between sites with like neighbours, and to about 0.03 electron. A positive imbalance makes Vzz more positive, but uneven p orbitals, which aren't counted, often outweigh it."]}, "run_times": {"this_property": ["r²SCAN single point with electric field gradients, 2 runs (5 atoms): 12 s (2,916 k-points) and 13 s (5,488 k-points) on 4 vCPUs (Intel Xeon).", "r²SCAN single point (5 atoms, 1,372 k-points): 8 s on 4 vCPUs (Intel Xeon).", "Together these used 2.2 vCPU-minutes."]}}